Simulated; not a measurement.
{"formula": "ScV2Ru3", "space_group": "P4/mmm", "property": "orbital make-up of the electronic states", "method": {"name": "r²SCAN, with Löwdin's projections of the states", "program": "our DFT code", "known_error": "In our tests on 61 crystals, our DFT code and VASP agreed within 0.05 eV on a centre and 1 point on a share nine times in ten, but another choice of orbitals often changes a share by 10 to 60% of itself, and typically moves a centre by 0.1 eV, or by 0.3 for an early metal's d and 0.7 for a metal's p."}, "notes": ["Our DFT code projects the states on free atoms' orbitals, made orthogonal by Löwdin's method, and our own script averages over energy, so counts and shares are approximate.", "A shell's centre is the mean energy of the middle 80% of its filled states, over all its element's atoms, and its marks are the means around their 10% and 90% points. Its count includes its share of the bonds, so a formally empty shell has one too.", "Energies are from the Fermi level, and states are counted down to −12 eV, or −17 for Sc 3d and V 3d. A shell may have gaps between its marks, so its centre is a mean and needn't be a level. Weight in a distant band can pull a mark far out, and the centre too.", "Densities of states are of both spins, and are converged to about 5%, except beside narrow peaks and in dips. Those at the Fermi level are averaged over about 0.1 eV, so beside a steep edge they take in its tail.", "The rest of the states lies in shells that aren't named, such as most elements' outer s, or in no orbital, as between the atoms. Most metals' empty p shells aren't projected on, so their neighbours' counts and shares take in part of that weight.", "The d shell of Sc is wide enough to take in part of the neighbours' states, so its weight in the filled states and at the Fermi level can be too high."], "caution": "The crystal's structure or ground state is in some doubt; see the notes after the results.", "values": {"filled_shells": {"Sc 3d": {"electrons_per_atom": 1.9, "centre_eV": -2.61, "lower_mark_eV": -4.5, "upper_mark_eV": -0.9}, "V 3d": {"electrons_per_atom": 3.7, "centre_eV": -2.89, "lower_mark_eV": -4.9, "upper_mark_eV": -0.6}, "Ru 4d": {"electrons_per_atom": 7.4, "centre_eV": -3.25, "lower_mark_eV": -4.9, "upper_mark_eV": -1.6}}, "states_at_the_fermi_level_per_eV_per_atom": 0.71, "mean_states_per_eV_per_atom_in_ranges_from_the_fermi_level": {"−1.5 to 0 eV": 0.52, "−0.3 to 0 eV": 0.54, "0 to 0.3 eV": 1.09, "0 to 1.5 eV": 1.62}, "shares_at_the_fermi_level_percent": {"V 3d": 61, "Ru 4d": 28, "Sc 3d": 5, "the rest": 6}, "states_at_the_fermi_level_per_eV_per_atom_of_its_element": {"Sc 3d": 0.22, "V 3d": 1.29, "Ru 4d": 0.39}}, "structure": {"cell": {"a": 3.035, "c": 9.318}, "sites": [["Sc", "1a", 0, 0, 0], ["V", "2g", 0, 0, 0.3377], ["Ru", "1d", 0.5, 0.5, 0.5], ["Ru", "2h", 0.5, 0.5, 0.1875]], "relaxed_in": "r²SCAN", "starting_structure": "a calculated one from the Alexandria database"}, "ground_state": {"method": "r²SCAN", "program": "our DFT code", "energy_above_hull_meV_per_atom": 15, "magnetic_order": "ferromagnetic", "kind_of_order_is_decided_in_this_method": false}, "notes_on_the_results": {"notes": ["Within 1.5 eV of the Fermi level the density of states, per eV and atom and averaged over about 0.1 eV, is highest (2.20) at +0.50 eV. Within 1.5 eV of the Fermi level it is lowest (0.27) at −0.50 eV.", "The remaining notes are on the crystal's structure and ground state.", "The magnetic order is undecided, since the lowest states are too close to rank with confidence. DFT often gives a metal weak moments that the real one lacks, so this one's may not be real."]}, "run_times": {"this_property": ["Our DFT code, r²SCAN single point with density of states (6 atoms, 576 k-points, 3,388-point k-mesh for the density of states, spin-polarised): 30 s on 16 vCPUs (AMD EPYC)."]}}